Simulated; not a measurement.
{"material": "amorphous Bi₃₅La₅Te₆₀ oxide", "family": "optical oxide films and glasses", "design": {"base": "Te", "second": "La", "second_percent": 5, "third": "Bi", "third_percent": 35, "fourth": null, "fourth_percent": 0}, "nominal_atomic_percent": {"Bi": 12.5, "La": 1.79, "O": 64.29, "Te": 21.43}, "method": "One cell of this glass, which learned potentials quenched from the melt and DFT then relaxed. One cell's values scatter about the glass's. Springs kept the hot anions from pairing. So fast a quench leaves more disorder than a real glass has, and the composition may really crystallise or unmix. VASP then calculated the cells in r²SCAN+rVV10 at one k-point, without spin. A cell counts as relaxed if no force is over 0.15 eV/Å. A learned potential proposes how the ions follow a strain or a field, and directions in which it slides are pinned. That can leave one cell's modulus a fifth too high. The moduli are Voigt's averages, an upper bound. Neighbours are counted within 1.32 times the cation's usual distance to its three nearest anions, and their means are over the cations. The mean bond length averages each kind of bond's median. The formation energy is from the elements' crystals and molecules, whose runs had their own cutoff and k-meshes, with no correction. The electrons' responses are plain r²SCAN's. The spectrum is of independent electrons on a finer mesh, with the empty bands raised by HSE06's shift. Tauc's line is fitted where α is 30,000 to 200,000 per cm, and no gap is given where it ends well below the cells' lowest transitions. The index is at 633 nm, from ε∞ in a finite field, with that spectrum's dispersion.", "check_against_measurements": {"summary": "Against measurements on dense films and bulk glasses of oxides and oxynitrides, this method's mean error, and its root-mean-square error in a change, were: density 1% low and 5% (45 cases); Young's modulus 18% low and 21% (29 cases); index 1% high and 3% (34 cases); dielectric constant κ 3% low and 37% (76 cases); Tauc gap 13% low and 23% (31 cases, and 1 with no value). Over amorphous materials of all sorts, they were 1% high and 2% for 50 bond lengths, and 1% high and 13% for 53 coordination numbers. No formation energy or thermal conductivity was compared.", "properties": {"density": {"bar": "met", "least_change_taken_as_resolved": "12%"}, "Young's modulus": {"bar": "missed, with an error in a change of 21% (23% among films), against a bar of 11% and 64% for predicting no change", "least_change_taken_as_resolved": "26%"}, "refractive index": {"bar": "missed, with an error in a change of 4.1% among films, against a bar of 3.5% and 19% for predicting no change", "least_change_taken_as_resolved": "7%"}, "dielectric constant κ": {"bar": "missed, with an error in a change of 37% (45% among films), against a bar of 15% and 90% for predicting no change", "least_change_taken_as_resolved": "57%"}, "Tauc gap": {"bar": "missed, with an error in a change of 23%, against a bar of 9% and 39% for predicting no change", "least_change_taken_as_resolved": "26%"}, "mean bond length": {"bar": "missed, with an error in a change of 2.7% among films, against a bar of 2% and 22% for predicting no change", "least_change_taken_as_resolved": "4%"}, "mean coordination number": {"bar": "missed, with an error in a change of 13% (15% among films), against a bar of 10% and 69% for predicting no change", "least_change_taken_as_resolved": "17%"}}}, "atoms_in_the_cell": {"Bi": 13, "La": 1, "O": 63, "Te": 21}, "density_g_per_cm3": 6.501, "youngs_modulus_gpa": 35.84, "mean_coordination": 4.743, "mean_bond_length_angstrom": 2.154, "formation_energy_ev_per_atom": -1.278, "bulk_modulus_gpa": 34.145, "shear_modulus_gpa": 13.524, "failures": [], "structure_from_the_learned_potential": {"cubic_cell_side_angstrom": 11.764, "positions_angstrom": {"Bi": [[6.177, 5.946, 8.056], [6.396, 1.189, 7.914], [1.327, 5.774, 9.466], [9.714, 1.68, 8.285], [7.506, 9.144, 9.765], [11.519, 8.376, 3.119], [4.633, 0.253, 10.757], [7.953, 8.376, 4.926], [1.948, 11.251, 5.477], [1.438, 1.239, 9.472], [7.62, 1.569, 1.6], [8.23, 3.47, 4.892], [11.248, 1.638, 3.538]], "La": [[3.07, 0.907, 2.46]], "O": [[11.257, 5.884, 11.024], [6.007, 9.871, 5.554], [0.08, 10.023, 5.428], [1.978, 3.438, 10.164], [6.165, 10.432, 8.367], [6.702, 7.954, 7.265], [5.882, 2.424, 6.195], [5.342, 4.398, 1.095], [9.445, 3.91, 7.318], [0.224, 1.149, 11.281], [8.928, 10.769, 9.502], [6.415, 1.515, 11.236], [0.973, 7.764, 1.269], [7.217, 11.21, 1.964], [7.004, 3.248, 8.936], [1.081, 0.194, 3.57], [3.211, 1.654, 0.049], [10.295, 9.299, 7.714], [11.193, 6.242, 3.22], [2.209, 7.37, 8.297], [3.429, 5.767, 10.738], [4.174, 1.119, 7.702], [6.518, 8.008, 3.353], [6.267, 5.468, 10.308], [8.632, 5.799, 4.879], [7.425, 3.817, 2.888], [4.497, 11.322, 0.992], [1.35, 8.495, 10.544], [10.489, 7.818, 5.27], [1.625, 7.906, 4.066], [5.504, 1.983, 2.557], [4.718, 3.311, 10.333], [3.676, 1.183, 4.88], [0.841, 2.711, 2.131], [7.341, 8.413, 0.678], [3.133, 10.429, 3.606], [9.491, 2.305, 10.499], [8.353, 6.367, 8.216], [7.885, 0.532, 6.399], [2.856, 4.937, 4.818], [2.332, 4.807, 7.609], [1.081, 2.953, 4.613], [1.029, 9.885, 8.114], [10.902, 1.785, 6.213], [10.021, 1.736, 1.42], [11.585, 2.776, 8.644], [9.701, 8.175, 10.263], [6.285, 10.339, 11.2], [4.428, 6.515, 6.514], [11.193, 5.978, 8.09], [10.178, 3.84, 4.121], [3.774, 8.558, 11.235], [2.438, 10.964, 10.211], [9.041, 7.877, 2.866], [8.563, 10.423, 4.444], [8.341, 1.371, 3.799], [3.297, 3.317, 2.746], [8.859, 6.231, 0.494], [11.234, 0.15, 8.687], [2.963, 9.278, 5.898], [3.506, 8.277, 1.996], [5.292, 7.546, 9.424], [1.786, 1.929, 7.01]], "Te": [[2.53, 9.235, 9.184], [2.266, 9.019, 0.676], [5.437, 3.866, 2.888], [3.88, 2.412, 6.291], [10.897, 2.615, 11.751], [10.375, 7.293, 0.055], [7.259, 11.744, 4.681], [4.944, 6.801, 11.159], [5.262, 9.215, 7.152], [2.596, 6.206, 6.342], [10.758, 10.18, 9.415], [9.643, 5.131, 8.782], [10.531, 5.69, 4.917], [0.36, 3.157, 6.713], [3.239, 3.596, 11.561], [1.698, 4.207, 3.27], [3.416, 8.591, 4.043], [7.603, 7.002, 1.998], [5.963, 9.939, 1.307], [6.647, 3.477, 10.782], [0.031, 8.605, 6.652]]}}, "structure_relaxed_by_dft": {"cubic_cell_side_angstrom": 11.867, "positions_angstrom": {"Bi": [[6.255, 6.014, 8.158], [6.402, 1.107, 8.067], [1.313, 5.687, 9.489], [9.759, 1.747, 8.228], [7.502, 9.203, 9.824], [11.69, 8.402, 3.259], [4.658, 0.224, 10.909], [8.104, 8.498, 4.988], [1.93, 11.385, 5.532], [1.41, 1.119, 9.426], [7.667, 1.543, 1.64], [8.206, 3.576, 4.904], [11.336, 1.796, 3.529]], "La": [[3.198, 0.861, 2.552]], "O": [[11.425, 6.209, 10.958], [6.079, 9.919, 5.651], [0.111, 10.066, 5.474], [2.12, 3.201, 10.157], [6.113, 10.492, 8.45], [6.772, 8.047, 7.409], [5.926, 2.29, 6.293], [5.33, 4.375, 1.076], [9.486, 4.002, 7.367], [0.193, 1.088, 11.254], [8.884, 10.862, 9.406], [6.552, 1.543, 11.477], [1.02, 7.796, 1.343], [7.27, 11.284, 1.97], [7.051, 3.17, 9.053], [1.115, 0.386, 3.652], [3.318, 1.629, 0.188], [10.403, 9.369, 7.727], [11.356, 6.252, 3.347], [2.053, 7.458, 8.595], [3.459, 5.697, 10.75], [4.153, 1.096, 7.793], [6.731, 8.112, 3.366], [6.245, 5.45, 10.397], [8.706, 5.933, 4.891], [7.412, 3.861, 2.886], [4.55, 11.338, 1.043], [1.222, 8.883, 10.762], [10.651, 7.86, 5.369], [1.737, 7.901, 4.159], [5.547, 2.001, 2.585], [4.804, 3.199, 10.468], [3.723, 1.144, 4.984], [0.776, 2.914, 2.084], [7.489, 8.537, 0.727], [3.02, 10.512, 3.642], [9.566, 2.222, 10.491], [8.443, 6.423, 8.344], [7.959, 0.495, 6.566], [2.925, 4.993, 4.849], [2.377, 4.83, 7.628], [0.983, 3.198, 4.567], [1.042, 10.005, 8.23], [11.014, 1.881, 6.177], [10.124, 1.726, 1.321], [11.68, 2.795, 8.634], [9.723, 8.37, 10.271], [6.287, 10.367, 11.314], [4.477, 6.53, 6.62], [11.288, 5.993, 8.126], [10.157, 3.92, 4.15], [3.619, 8.455, 11.352], [2.641, 11.162, 10.291], [9.258, 8.05, 2.926], [8.675, 10.585, 4.539], [8.408, 1.44, 3.977], [3.292, 3.301, 2.791], [9.177, 6.507, 0.531], [11.212, 0.136, 8.576], [3.002, 9.413, 5.951], [3.551, 8.369, 2.075], [5.319, 7.577, 9.551], [1.79, 1.959, 6.963]], "Te": [[2.474, 9.276, 9.363], [2.28, 9.082, 0.773], [5.433, 3.883, 2.87], [3.944, 2.374, 6.381], [10.966, 2.55, 11.72], [10.588, 7.617, 11.793], [7.376, 0.02, 4.823], [4.92, 6.765, 11.238], [5.287, 9.251, 7.211], [2.669, 6.183, 6.327], [10.72, 10.332, 9.401], [9.744, 5.178, 8.845], [10.587, 5.722, 5.003], [0.378, 3.202, 6.751], [3.271, 3.504, 11.609], [1.714, 4.288, 3.175], [3.46, 8.715, 4.114], [7.86, 7.144, 2.02], [6.052, 9.985, 1.327], [6.715, 3.458, 10.887], [0.077, 8.697, 6.752]]}}, "run_times": ["melt and quench on the learned potential PET-MAD-S 1.6 (with VASP's single points, to correct its pressure), 6 runs (98 to 101 atoms): 3,523 to 15,844 s each on 4 vCPUs (AMD EPYC, Intel Xeon).", "r²SCAN+rVV10 relaxation in VASP, 6 runs (98 to 101 atoms): 297 to 1,476 s each on 16 vCPUs (AMD EPYC, Intel Xeon).", "r²SCAN response to a field in VASP, 4 runs (98 to 101 atoms): 1,473 to 6,671 s each on 16 vCPUs (AMD EPYC, Intel Xeon).", "r²SCAN response to a field in VASP (again, by damped steps, as the Born charges had missed their sum rule), with no result: 4,003 s on 16 vCPUs (AMD EPYC).", "r²SCAN+rVV10 force constants in VASP, 4 runs (98 to 101 atoms): 507 to 755 s each on 16 vCPUs (AMD EPYC, Intel Xeon).", "r²SCAN+rVV10 elastic constants in VASP, 6 runs (98 to 101 atoms): 1,125 to 1,492 s each on 16 vCPUs (AMD EPYC, Intel Xeon).", "HSE06 levels in VASP, 4 runs (98 to 101 atoms): 229 to 381 s each on 16 vCPUs (AMD EPYC, Intel Xeon).", "r²SCAN optical spectrum in VASP, 4 runs (98 to 101 atoms): 464 to 1,111 s each on 16 vCPUs (AMD EPYC, Intel Xeon).", "r²SCAN response to a field in VASP (again, by damped steps, as the Born charges had missed their sum rule), 2 runs (98 atoms): 2,633 to 2,712 s each on 16 vCPUs (Intel Xeon)."]}